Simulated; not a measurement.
{"formula": "MgHgSe2", "space_group": "P2_1/m", "property": "phonon spectrum", "method": {"name": "harmonic phonons by finite displacements in r²SCAN+rVV10", "program": "The DFT code for the forces and phonopy 4.13 for the interpolation, with our own scripts for the force constants and sums", "known_error": "In our tests of r²SCAN on insulators without moments, the highest optical frequency at Γ, without any longitudinal shift, was typically 1.3% from the measured one (91 crystals) and the entropy at 298 K 1.2% (62), with nine in ten within about 6 and 4%, but one soft polar mode was 30% too low."}, "notes": ["The force constants are from frozen waves at 8 distinct wavevectors, on a superlattice that is at least 8 Å across.", "The LO–TO splitting is from Born charges and ε∞ found by perturbation theory with r²SCAN.", "The optical frequencies at Γ are without the shift of the longitudinal modes.", "The sums over the modes are given whether or not the crystal survives to each temperature, and leave out anharmonicity and thermal expansion.", "An instability between the calculated wavevectors could be missed, as could a weak one to a uniform strain.", "The Debye temperature is that of a Debye spectrum with the same mean frequency, and can lie far from the usual one, which rests on the sound waves.", "The dispersion's lines are in the reciprocal axes of the conventional cell, and run from Γ up to the wave that doubles the primitive cell. A point with * is interpolated, which is least sure for the lowest branches, and can make a real mode imaginary. At ζ = 0 the longitudinal modes have their shift for that direction. On a superlattice under 10 Å across, a low mode with * can be off by half or more, as one was in our test of HfVGe. Here the interpolation may well make the lowest modes too soft.", "A negative frequency is an imaginary one.", "Wavevectors q are in the reciprocal axes of the conventional cell.", "The values leave out spin–orbit coupling.", "The remaining notes are on the crystal's structure and ground state.", "Without spin–orbit coupling, a narrow gap in r²SCAN+rVV10 of a compound of Sb, Te, Hg or Tl can be too wide as well as too narrow."], "caution": "Some of these results are doubtful; see the notes after them.", "values": {"has_imaginary_modes": false, "highest_frequency_cm-1": 325, "optical_frequencies_at_gamma_cm-1": [20, 34, 47, 52, 59, 85, 96, 97, 138, 138, 143, 151, 159, 171, 190, 196, 207, 215, 239, 241, 323], "highest_longitudinal_frequency_at_gamma_cm-1": 325, "frequencies_at_zone_boundary_cm-1": {"q = (0, 0, 1/2)": [13, 20, 25, 33, 45, 55, 65, 75, 93, 99, 100, 135, 139, 150, 151, 158, 162, 177, 187, 226, 234, 239, 282, 292], "q = (0, 1/2, 0)": [19, 19, 27, 27, 42, 42, 67, 67, 97, 97, 111, 111, 139, 139, 163, 163, 190, 190, 209, 209, 212, 212, 304, 304], "q = (0, 1/2, 1/2)": [23, 23, 38, 38, 65, 65, 79, 79, 93, 93, 119, 119, 140, 140, 155, 155, 178, 178, 220, 220, 230, 230, 266, 266], "q = (1/2, 1/2, 1/2)": [35, 35, 43, 43, 49, 49, 84, 84, 109, 109, 120, 120, 162, 162, 172, 172, 196, 196, 213, 213, 221, 221, 260, 260], "q = (1/2, 0, 0)": [36, 43, 46, 56, 58, 58, 78, 94, 98, 112, 120, 143, 150, 150, 170, 174, 182, 183, 194, 228, 236, 237, 244, 277], "q = (1/2, 0, 1/2)": [37, 38, 39, 46, 50, 64, 67, 92, 95, 106, 119, 122, 150, 156, 176, 176, 182, 197, 200, 219, 224, 238, 248, 291], "q = (1/2, 1/2, 0)": [41, 41, 48, 48, 61, 61, 80, 80, 108, 108, 127, 127, 163, 163, 170, 170, 187, 187, 206, 206, 236, 236, 258, 258]}, "dispersion_cm-1": {"(ζ, 0, 0)": {"ζ = 0": [0, 0, 0, 20, 37, 47, 52, 59, 85, 96, 97, 138, 143, 145, 151, 159, 190, 196, 198, 215, 233, 239, 244, 324], "ζ = 1/8*": [-5, 15, 31, 35, 47, 53, 58, 66, 87, 95, 104, 136, 142, 147, 156, 161, 188, 191, 206, 218, 232, 239, 240, 315], "ζ = 1/4*": [23, 27, 46, 47, 50, 55, 65, 90, 97, 105, 116, 124, 150, 152, 155, 171, 184, 188, 209, 223, 226, 238, 241, 297], "ζ = 3/8*": [34, 38, 46, 53, 56, 58, 73, 92, 101, 113, 121, 133, 152, 153, 162, 179, 181, 184, 197, 226, 234, 236, 243, 282], "ζ = 1/2": [36, 43, 46, 56, 58, 58, 78, 94, 98, 112, 120, 143, 150, 150, 170, 174, 182, 183, 194, 228, 236, 237, 244, 277]}, "(0, ζ, 0)": {"ζ = 0": [0, 0, 0, 20, 34, 47, 53, 59, 88, 96, 97, 138, 138, 143, 151, 171, 176, 190, 196, 207, 215, 241, 287, 323], "ζ = 1/8*": [5, 9, 18, 20, 36, 47, 54, 58, 92, 95, 97, 136, 138, 142, 152, 171, 177, 190, 197, 208, 215, 239, 289, 322], "ζ = 1/4*": [10, 15, 20, 31, 43, 46, 47, 69, 88, 98, 101, 130, 138, 141, 154, 169, 181, 190, 198, 209, 214, 232, 292, 317], "ζ = 3/8*": [16, 20, 20, 35, 39, 44, 56, 78, 85, 100, 107, 120, 139, 140, 158, 167, 186, 191, 201, 210, 213, 222, 297, 310], "ζ = 1/2": [19, 19, 27, 27, 42, 42, 67, 67, 97, 97, 111, 111, 139, 139, 163, 163, 190, 190, 209, 209, 212, 212, 304, 304]}, "(0, 0, ζ)": {"ζ = 0": [0, 0, 0, 20, 37, 47, 52, 59, 85, 96, 97, 138, 142, 143, 151, 159, 171, 190, 196, 211, 215, 239, 283, 325], "ζ = 1/8*": [4, 10, 21, 26, 39, 46, 51, 61, 85, 97, 98, 139, 142, 143, 151, 159, 171, 188, 191, 214, 219, 239, 283, 320], "ζ = 1/4*": [8, 16, 22, 42, 46, 48, 50, 63, 87, 98, 100, 139, 141, 144, 151, 160, 169, 181, 188, 220, 227, 239, 283, 309], "ζ = 3/8*": [11, 19, 24, 36, 46, 52, 65, 68, 91, 98, 101, 137, 139, 148, 150, 161, 163, 177, 187, 224, 232, 239, 282, 297], "ζ = 1/2": [13, 20, 25, 33, 45, 55, 65, 75, 93, 99, 100, 135, 139, 150, 151, 158, 162, 177, 187, 226, 234, 239, 282, 292]}}, "density_of_states": {"bin_width_cm-1": 20, "percent_of_modes": [1, 10, 14, 5, 8, 8, 5, 9, 9, 9, 5, 9, 3, 3, 2, 1, 0]}, "mean_frequency_cm-1": 136, "mean_frequency_by_element_cm-1": {"Mg": 200, "Hg": 68, "Se": 138}, "debye_temperature_of_the_mean_frequency_K": 261, "widest_gap_cm-1": 0, "zero_point_energy_meV_per_atom": 25.3, "vibrational_free_energy_meV_per_atom": {"50 K": 24, "100 K": 17, "200 K": -9, "298 K": -47, "600 K": -205, "1000 K": -475}, "vibrational_entropy_J_per_K_mol_atoms": {"50 K": 7.9, "100 K": 17.7, "200 K": 31.9, "298 K": 41.2, "600 K": 58.2, "1000 K": 70.9}, "isochoric_heat_capacity_J_per_K_mol_atoms": {"50 K": 10.4, "100 K": 17.8, "200 K": 22.6, "298 K": 23.8, "600 K": 24.7, "1000 K": 24.8}, "isochoric_specific_heat_at_298_K_J_per_g_K": 0.249, "mean_on_site_force_constant_N_per_m": {"Mg": 63, "Hg": 97, "Se": 106}, "rms_displacement_along_one_axis_at_298_K_Å": null, "rms_displacement_along_one_axis_at_0_K_Å": null, "rms_displacement_by_axis_at_298_K_Å": null}, "structure": {"cell": {"a": 4.024, "b": 6.781, "c": 7.113, "beta": 91.62}, "sites": [["Mg", "2a", 0, 0, 0], ["Hg", "2e", 0.3893, 0.25, 0.4735], ["Se", "2e", 0.5055, 0.25, 0.1281], ["Se", "2e", 0.9332, 0.25, 0.709]], "relaxed_in": "r²SCAN+rVV10", "starting_structure": "a calculated one from the Alexandria database"}, "ground_state": {"method": "r²SCAN+rVV10", "program": "dft", "energy_above_hull_meV_per_atom": 52, "magnetic_order": "none"}, "notes_on_the_results": {"notes": ["No mode is imaginary at the wavevectors that were calculated. Between them the interpolation dips to 11i cm⁻¹ in a few modes, which is probably its own error. Calculated directly at q = (1/8, 0, −1/8), where it gave 11i, the lowest mode is 17 cm⁻¹.", "The zone's boundary is listed only where a wave doubles the cell. The softest mode there has 86% of its kinetic energy on Se and 14% on Mg, and moves the atoms mostly along b.", "The spectrum has no gap wider than 6 cm⁻¹.", "The displacements are unsettled and may be far off, and the sums at 50 to 200 K are less sure than the rest, since they rest on the longest waves, which the interpolation makes too soft.", "The remaining notes are on the crystal's structure and ground state.", "Another structure of this formula, one from Alexandria in space group Pmn2_1, lies 18 meV per atom below the crystal."]}, "run_times": {"this_property": ["r²SCAN+rVV10 single point, 79 runs: from 13 s (8 atoms, 320 k-points) to 6.2 min (64 atoms, 40 k-points) on 16 vCPUs, summing to 97 min.", "r²SCAN DFPT permittivity and Born charges with their ground state (8 atoms, 128 k-points, further k-points of its own for the field's response): 96 s on 16 vCPUs (Intel Xeon).", "phonopy, phonon spectrum and thermal properties from given force constants (8 atoms): 3 s on 4 vCPUs (AMD EPYC).", "phonopy, phonon density of states from given force constants (8 atoms): 2 s on 4 vCPUs (AMD EPYC).", "phonopy, phonon dispersion from given force constants (8 atoms): 1 s on 4 vCPUs (AMD EPYC).", "Together these used 26 vCPU-hours."]}}